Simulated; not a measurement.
{"formula": "La2PdPt3Al2", "space_group": "P3m1", "property": "orbital make-up of the electronic states", "method": {"name": "r²SCAN, with Löwdin's projections of the states", "program": "our DFT code", "known_error": "In our tests on 61 crystals, our DFT code and VASP agreed within 0.05 eV on a centre and 1 point on a share nine times in ten, but another choice of orbitals often changes a share by 10 to 60% of itself, and typically moves a centre by 0.1 eV, or by 0.3 for an early metal's d and 0.7 for a metal's p."}, "notes": ["Our DFT code projects the states on free atoms' orbitals, made orthogonal by Löwdin's method, and our own script averages over energy, so counts and shares are approximate.", "A shell's centre is the mean energy of the middle 80% of its filled states, over all its element's atoms, and its marks are the means around their 10% and 90% points. Its count includes its share of the bonds, so a formally empty shell has one too.", "Energies are from the Fermi level, and states are counted down to −12 eV, or −17 for La 5d and Al 3p. A shell may have gaps between its marks, so its centre is a mean and needn't be a level. Weight in a distant band can pull a mark far out, and the centre too.", "Densities of states are of both spins, and are converged to about 5%, except beside narrow peaks and in dips. Those at the Fermi level are averaged over about 0.1 eV, so beside a steep edge they take in its tail.", "The rest of the states lies in shells that aren't named, such as most elements' outer s, or in no orbital, as between the atoms. Most metals' empty p shells aren't projected on, so their neighbours' counts and shares take in part of that weight.", "The d shell of La is wide enough to take in part of the neighbours' states, so its weight in the filled states and at the Fermi level can be too high.", "The f shell of La is empty in the free atom, so its count is mixed in from other states, and its weight in the filled states and at the Fermi level depends much on the projection.", "These states are calculated without spin–orbit coupling, which would split Pt 5d."], "structure": {"cell": {"a": 4.367, "c": 10.074}, "sites": [["La", "1a", 0, 0, 0], ["La", "1b", "1/3", "2/3", 0.4954], ["Pd", "1a", 0, 0, 0.6808], ["Pt", "1a", 0, 0, 0.3188], ["Pt", "1b", "1/3", "2/3", 0.1844], ["Pt", "1b", "1/3", "2/3", 0.8074], ["Al", "1c", "2/3", "1/3", 0.2486], ["Al", "1c", "2/3", "1/3", 0.755]], "relaxed_in": "r²SCAN", "starting_structure": "a calculated one from the Open Quantum Materials Database"}, "values": {"filled_shells": {"La 5d": {"electrons_per_atom": 2.0, "centre_eV": -2.84, "lower_mark_eV": -6.1, "upper_mark_eV": -0.5}, "La 4f": {"electrons_per_atom": 0.2, "centre_eV": -2.39, "lower_mark_eV": -4.9, "upper_mark_eV": -0.3}, "Pd 4d": {"electrons_per_atom": 9.3, "centre_eV": -3.41, "lower_mark_eV": -5.1, "upper_mark_eV": -2.2}, "Pt 5d": {"electrons_per_atom": 9.0, "centre_eV": -3.62, "lower_mark_eV": -5.3, "upper_mark_eV": -2.2}, "Al 3p": {"electrons_per_atom": 2.1, "centre_eV": -3.42, "lower_mark_eV": -6.0, "upper_mark_eV": -0.5}}, "states_at_the_fermi_level_per_eV_per_atom": 0.46, "mean_states_per_eV_per_atom_in_ranges_from_the_fermi_level": {"−1.5 to 0 eV": 0.39, "−0.3 to 0 eV": 0.38, "0 to 0.3 eV": 0.56, "0 to 1.5 eV": 0.6}, "shares_at_the_fermi_level_percent": {"La 5d": 30, "Al 3p": 30, "Pt 5d": 12, "La 4f": 5, "Pd 4d": 3, "the rest": 20}, "states_at_the_fermi_level_per_eV_per_atom_of_its_element": {"La 5d": 0.55, "La 4f": 0.083, "Pd 4d": 0.13, "Pt 5d": 0.14, "Al 3p": 0.55}}, "ground_state": {"method": "r²SCAN", "program": "our DFT code", "energy_above_hull_meV_per_atom": 52, "magnetic_order": "none"}, "notes_on_the_results": {"notes": ["Within 1.5 eV of the Fermi level the density of states, per eV and atom and averaged over about 0.1 eV, is highest (0.74) at +0.50 eV. It stays above half of that from −0.18 to +1.43 eV. Within 1.5 eV of the Fermi level it is lowest (0.29) at −1.45 eV."]}, "run_times": {"this_property": ["Our DFT code, r²SCAN single point with density of states (8 atoms, 324 k-points, 2,023-point k-mesh for the density of states): 21 s on 16 vCPUs (AMD EPYC)."]}}